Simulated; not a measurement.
{"formula": "CsK2TeF", "space_group": "P4/mmm", "property": "Bader charges", "method": {"name": "r²SCAN+rVV10, with Bader's analysis of the density", "program": "our DFT code", "known_error": "In our tests on over 100 crystals, our DFT code's and VASP's mean charges of an element differed by 0.01 e in the median, and by about 0.3 e at most, in perchlorates, where our DFT code's match a calculation with all the electrons."}, "notes": ["A Bader charge is not an oxidation state: in a salt it's usually smaller, and in an alloy it also counts how the atoms share the space.", "Our own script averages the atoms' charges, and gives any maximum of the density on a bond between two like atoms of a non-metal or metalloid to those atoms.", "The values leave out spin–orbit coupling.", "The remaining notes are on the crystal's structure and ground state.", "The gap in r²SCAN+rVV10 is typically 20 to 30% too narrow, by our tests.", "With spin–orbit coupling a gap in r²SCAN+rVV10 is usually too narrow, so it needn't be nearer the real one than the gap without."], "values": {"mean_charges_e": {"Cs": 0.74, "K": 0.82, "Te": -1.51, "F": -0.88}, "mean_basin_volumes_Å3": {"Cs": 35.4, "K": 22.8, "Te": 64.2, "F": 16.8}}, "structure": {"cell": {"a": 5.394, "c": 5.572}, "sites": [["Cs", "1a", 0, 0, 0], ["K", "2e", 0, 0.5, 0.5], ["Te", "1c", 0.5, 0.5, 0], ["F", "1b", 0, 0, 0.5]], "relaxed_in": "r²SCAN+rVV10", "starting_structure": "a calculated one from the Alexandria database"}, "ground_state": {"method": "r²SCAN+rVV10", "program": "our DFT code", "energy_above_hull_meV_per_atom": 50, "magnetic_order": "none"}, "run_times": {"this_property": ["Our DFT code, r²SCAN+rVV10 single point with Bader charges (5 atoms, 250 k-points): 13 s on 4 vCPUs (Intel Xeon)."]}}